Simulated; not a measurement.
{"formula": "Mg4In5Ga", "space_group": "P-1", "property": "orbital make-up of the electronic states", "method": {"name": "r²SCAN, with Löwdin's projections of the states", "program": "our DFT code", "known_error": "In our tests on 61 crystals, our DFT code and VASP agreed within 0.05 eV on a centre and 1 point on a share nine times in ten, but another choice of orbitals often changes a share by 10 to 60% of itself, and typically moves a centre by 0.1 eV, or by 0.3 for an early metal's d and 0.7 for a metal's p."}, "notes": ["Our DFT code projects the states on free atoms' orbitals, made orthogonal by Löwdin's method, and our own script averages over energy, so counts and shares are approximate.", "A shell's centre is the mean energy of the middle 80% of its filled states, over all its element's atoms, and its marks are the means around their 10% and 90% points. Its count includes its share of the bonds, so a formally empty shell has one too.", "Energies are from the Fermi level, and states are counted down to −17 eV. A shell may have gaps between its marks, so its centre is a mean and needn't be a level. Weight in a distant band can pull a mark far out, and the centre too.", "Densities of states are of both spins, and are converged to about 5%, except beside narrow peaks and in dips. Those at the Fermi level are averaged over about 0.1 eV, so beside a steep edge they take in its tail.", "The rest of the states lies in shells that aren't named, such as most elements' outer s, or in no orbital, as between the atoms. Most metals' empty p shells aren't projected on, so their neighbours' counts and shares take in part of that weight.", "These states are calculated without spin–orbit coupling, which would split In 5p."], "values": {"filled_shells": {"In 5s": {"electrons_per_atom": 1.4, "centre_eV": -5.24, "lower_mark_eV": -8.7, "upper_mark_eV": -1.2}, "In 5p": {"electrons_per_atom": 2.4, "centre_eV": -3.3, "lower_mark_eV": -7.4, "upper_mark_eV": -0.6}, "Ga 4s": {"electrons_per_atom": 1.5, "centre_eV": -5.5, "lower_mark_eV": -8.8, "upper_mark_eV": -1.3}, "Ga 4p": {"electrons_per_atom": 2.4, "centre_eV": -3.06, "lower_mark_eV": -7.1, "upper_mark_eV": -0.6}}, "states_at_the_fermi_level_per_eV_per_atom": 0.37, "mean_states_per_eV_per_atom_in_ranges_from_the_fermi_level": {"−1.5 to 0 eV": 0.37, "−0.3 to 0 eV": 0.36, "0 to 0.3 eV": 0.36, "0 to 1.5 eV": 0.39}, "shares_at_the_fermi_level_percent": {"In 5p": 50, "In 5s": 16, "Ga 4p": 10, "Ga 4s": 3, "the rest": 20}, "states_at_the_fermi_level_per_eV_per_atom_of_its_element": {"In 5s": 0.12, "In 5p": 0.36, "Ga 4s": 0.12, "Ga 4p": 0.38}}, "structure": {"cell": {"a": 5.439, "b": 6.332, "c": 7.138, "alpha": 76.45, "beta": 75.26, "gamma": 74.6}, "sites": [["Mg", "2i", 0.1979, 0.7955, 0.6065], ["Mg", "2i", 0.3983, 0.6053, 0.1913], ["In", "1a", 0, 0, 0], ["In", "2i", 0.2026, 0.3078, 0.602], ["In", "2i", 0.3907, 0.1087, 0.2065], ["Ga", "1c", 0, 0.5, 0]], "relaxed_in": "r²SCAN", "starting_structure": "a calculated one from the Alexandria database"}, "ground_state": {"method": "r²SCAN", "program": "our DFT code", "energy_above_hull_meV_per_atom": 40, "magnetic_order": "none"}, "notes_on_the_results": {"notes": ["Within 1.5 eV of the Fermi level the density of states, per eV and atom and averaged over about 0.1 eV, is highest (0.43) at +0.90 eV. Within 1.5 eV of the Fermi level it is lowest (0.36) at −0.20 eV."]}, "run_times": {"this_property": ["Our DFT code, r²SCAN single point with density of states (10 atoms, 252 k-points, 1,430-point k-mesh for the density of states): 76 s on 16 vCPUs (AMD EPYC)."]}}